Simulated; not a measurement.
{"formula": "TlMnVCl6", "space_group": "C2", "property": "effective masses", "method": {"name": "r²SCAN+U+rVV10 without spin–orbit coupling or phonons, as the bare bands' conductivity masses, averaged over each edge's carriers at 300 K", "program": "The DFT code and BoltzTraP2 26.3.1"}, "notes": ["A carrier's mass is the harmonic mean over directions.", "The distance to the next band is the least at one k-point, among the states within 0.1 eV of the edge.", "A density-of-states mass is that of one band with both spins which would hold as many carriers.", "The moments are held in their order, which a real crystal may have lost at 300 K. Another order, even of nearly the same energy, can halve or double a heavy mass.", "These masses can depend strongly on the U, and with the same U two codes differed by a quarter in one of our tests. Real carriers in such a crystal may hop as small polarons, which are left out.", "Coordinates of k are in the reciprocal axes of the conventional cell.", "The remaining notes are on the crystal's structure and ground state.", "In our tests on five chlorides and bromides, the gap in r²SCAN with a U was up to 1.5 eV too narrow.", "r²SCAN+U+rVV10 can choose the wrong magnetic order, or give one to a crystal that really has none.", "With a U, an order of the d orbitals can distort a crystal far more than it really does."], "caution": "Some of these results are doubtful; see the notes after them.", "values": {"electron_mass_mₑ": 3.6, "electron_masses_by_direction_mₑ": {"at 3° from [101]": 1.8, "along [10−1]": 6.4, "along b": 7.4}, "electron_density_of_states_mass_mₑ": 2.2, "effective_density_of_conduction_states_at_300_K_per_cm3": 7.9e+19, "conduction_bottom_at": "zone-boundary point k = (0, 1, 0.5)", "distance_to_the_next_conduction_band_of_its_spin_eV": 1.41, "distance_to_the_conduction_bottom_of_the_other_spin_eV": 1.26, "hole_mass_mₑ": 2.2, "hole_masses_by_direction_mₑ": {"at 2° from [101]": 1.2, "along b": 2.7, "at 6° from [10−1]": 5.7}, "hole_density_of_states_mass_mₑ": 2.2, "effective_density_of_valence_states_at_300_K_per_cm3": 8.4e+19, "valence_top_at": "near k = (0.25, 1, 0.24)", "distance_to_the_next_valence_band_of_its_spin_eV": 0.09, "distance_to_the_valence_top_of_the_other_spin_eV": 0.48}, "structure": {"cell": {"a": 6.426, "b": 11.11, "c": 6.842, "beta": 90.6}, "sites": [["Tl", "2a", 0, 0, 0], ["Mn", "2b", 0, 0.332, 0.5], ["V", "2b", 0, 0.667, 0.5], ["Cl", "4c", 0.1221, 0.5066, 0.7072], ["Cl", "4c", 0.1755, 0.8079, 0.7052], ["Cl", "4c", 0.1972, 0.1804, 0.7036]], "relaxed_in": "r²SCAN+U+rVV10 (U = 1.7 eV on Mn and 1 eV on V)", "starting_structure": "a calculated one from the Alexandria database"}, "ground_state": {"method": "r²SCAN+U+rVV10", "program": "dft", "energy_above_hull_meV_per_atom": 28, "magnetic_order": "ferromagnetic", "kind_of_order_is_decided_in_this_method": false}, "notes_on_the_results": {"notes": ["The gap of these bands, 1.13 eV, is well under HSE06's, 2.23, but HSE06 can overstate the gaps of such compounds, so either may be the nearer.", "The remaining notes are on the crystal's structure and ground state.", "The crystal's relaxation began in space group P312 with 9 atoms in the primitive cell, and didn't keep that symmetry.", "The magnetic order is undecided, since the lowest states are too close to rank with confidence.", "The gap depends on the order: in r²SCAN+U+rVV10 and on the same k-points, another state, with opposed spins and no net moment, has a gap that is 0.20 eV wider."], "on_the_method": {"known_error": "We have no test on magnets or on bands as narrow as its electrons', whose masses depend strongly on the functional and the U, and whose real carriers often hop as small polarons."}}, "run_times": {"this_property": ["r²SCAN+U+rVV10 single point with band energies, 6 runs (9 atoms, 192 k-points, spin-polarised): from 17 s (bands at 1 k-point) to 47 s (bands at 320 k-points) on 16 vCPUs (AMD EPYC), summing to 3.6 min.", "BoltzTraP2, band interpolation and Boltzmann transport (9 atoms, 5 bands, 588 irreducible k-points): 5 s on 4 vCPUs (AMD EPYC).", "Together these used 58 vCPU-minutes."]}}